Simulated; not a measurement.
{"formula": "La2TiO5", "space_group": "Pnma", "property": "effective masses", "method": {"name": "r²SCAN without spin–orbit coupling or phonons, as the bare bands' conductivity masses, averaged over each edge's carriers at 300 K", "program": "The DFT code and BoltzTraP2 26.3.1"}, "notes": ["A carrier's mass is the harmonic mean over directions.", "The distance to the next band is the least at one k-point, among the states within 0.1 eV of the edge.", "Values are capped at 50 mₑ. A heavier mass is only rough, and the interpolation's noise can make it far too light.", "Coordinates of k are in the reciprocal axes of the conventional cell.", "The remaining notes are on the crystal's structure and ground state.", "In a wide-gap oxide of Ti, V, Nb, Ta, Mo or W, the gap in r²SCAN is typically 0 to 15% below the measured edge of absorption, by our tests."], "caution": "Some of these results are doubtful; see the notes after them.", "structure": {"cell": {"a": 11.037, "b": 3.929, "c": 11.432}, "sites": [["La", "4c", 0.096, 0.25, 0.2157], ["La", "4c", 0.1364, 0.25, 0.5607], ["Ti", "4c", 0.1934, 0.25, 0.8722], ["O", "4c", 0.0384, 0.25, 0.83], ["O", "4c", 0.2264, 0.25, 0.0337], ["O", "4c", 0.2618, 0.25, 0.3758], ["O", "4c", 0.281, 0.25, 0.7298], ["O", "4c", 0.4915, 0.25, 0.102]], "relaxed_in": "r²SCAN", "starting_structure": "a measured one from the Crystallography Open Database"}, "values": {"electron_mass_mₑ": 2.8, "electron_masses_by_direction_mₑ": {"along b": 1.6, "along c": 2.4, "along a": "over 50"}, "electron_density_of_states_mass_mₑ": 4.3, "effective_density_of_conduction_states_at_300_K_per_cm3": 2.2e+20, "conduction_bottom_at": "Γ", "distance_to_the_next_conduction_band_eV": 0.0, "hole_mass_mₑ": 3.1, "hole_masses_by_direction_mₑ": {"along b": 1.9, "along c": 2.4, "along a": 25}, "hole_density_of_states_mass_mₑ": 7.5, "effective_density_of_valence_states_at_300_K_per_cm3": 5.2e+20, "valence_top_at": "near k = (0.25, 0.32, 0)", "distance_to_the_next_valence_band_eV": 0.0}, "ground_state": {"method": "r²SCAN", "program": "dft", "energy_above_hull_meV_per_atom": 0, "magnetic_order": "none"}, "notes_on_the_results": {"notes": ["Electrons, whose edge lies at Γ: 1.55 mₑ along b, 2.41 along c and 91 along a, with a harmonic mean of 2.80. Their density-of-states mass, with all bands and valleys, is 4.30 mₑ. At the edge's own wavevector, the next band lies 0.03 eV higher. Among the states within 0.1 eV of the edge, that vertical distance falls to zero."], "on_the_method": {"known_error": "We have no test on bands as narrow as its holes', whose masses depend strongly on the functional, and whose real carriers often hop as small polarons, while in our tests the electrons' masses of 12 semiconductors were 8% off HSE06's."}}, "run_times": {"this_property": ["r²SCAN single point with band energies, 6 runs (32 atoms, 20 k-points): from 22 s (bands at 28 k-points) to 1.9 min (bands at 320 k-points) on 16 vCPUs, summing to 6.0 min.", "r²SCAN single point with band energies (32 atoms, 20 k-points, bands at 1 k-point): 29 s on 4 vCPUs (Intel Xeon).", "BoltzTraP2, band interpolation and Boltzmann transport (32 atoms, 16 bands, 429 irreducible k-points): 12 s on 4 vCPUs (Intel Xeon).", "Together these used 98 vCPU-minutes."]}}